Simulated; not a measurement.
{"formula": "Ba2Pb(OH)6", "space_group": "R-3", "property": "Bader charges", "method": {"name": "r²SCAN+rVV10, with Bader's analysis of the density", "program": "our DFT code", "known_error": "In our tests on over 100 crystals, our DFT code's and VASP's mean charges of an element differed by 0.01 e in the median, and by about 0.3 e at most, in perchlorates, where our DFT code's match a calculation with all the electrons."}, "notes": ["A Bader charge is not an oxidation state: in a salt it's usually smaller, and in an alloy it also counts how the atoms share the space.", "Our own script averages the atoms' charges, and gives any maximum of the density on a bond between two like atoms of a non-metal or metalloid to those atoms.", "The values leave out spin–orbit coupling.", "The remaining notes are on the crystal's structure and ground state.", "The gap in r²SCAN+rVV10 is typically 20 to 30% too narrow, by our tests.", "With spin–orbit coupling a gap in r²SCAN+rVV10 is usually too narrow, so it needn't be nearer the real one than the gap without."], "structure": {"cell": {"a": 6.809, "c": 13.508}, "sites": [["Ba", "6c", 0, 0, 0.2797], ["Pb", "3a", 0, 0, 0], ["O", "18f", 0.0211, 0.3963, 0.2424], ["H", "18f", 0.0432, 0.5166, 0.1965]], "relaxed_in": "r²SCAN+rVV10", "starting_structure": "a calculated one, made by putting other elements into a structure from the Materials Project or the Crystallography Open Database and relaxing it with the learned potential PET-OMat"}, "values": {"mean_charges_e": {"Ba": 1.64, "Pb": 1.34, "O": -1.34, "H": 0.57}, "mean_basin_volumes_Å3": {"Ba": 24.3, "Pb": 21.7, "O": 16.5, "H": 1.9}}, "ground_state": {"method": "r²SCAN+rVV10", "program": "our DFT code", "energy_above_hull_meV_per_atom": 30, "magnetic_order": "none"}, "run_times": {"this_property": ["Our DFT code, r²SCAN+rVV10 single point with Bader charges (15 atoms, 256 k-points): 7 s on 16 vCPUs (Intel Xeon)."]}}